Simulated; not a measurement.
{"step": "NH* → H* + N*", "face": "Ir(100)", "about": "Part of a network of reactions for the thermal atomic layer deposition of Ir on itself. The slab was cut from the crystal at rev-vdW-DF2's lattice (a = 3.859 Å), and is 7.7 Å thick, with its lowest 60% of atoms held. In rev-vdW-DF2 its surface energy is 22% above that of the lowest face that was tried, (111). In rev-vdW-DF2's tests of this slab with Cl, CO and an adatom, a finer k-mesh than the energies' moved an energy of adsorption by up to 0.009 eV (0.5%), a wider cell (where the site was the same) by 0.02 eV (0.9%), and more held layers by 0.06 eV (3.3%), where the percentages are of those energies' mean size. This face is as it was cut. A real clean Ir(100) takes on a denser, nearly hexagonal top layer, which many adsorbates undo, and which wasn't calculated.", "method": "Plane-wave PAW DFT in our DFT code. rev-vdW-DF2 made the structures and vibrations, from starts that learned potentials proposed, and r²SCAN+rVV10, optB88-vdW and RPBE are single points on those structures. optB88-vdW is close kin to rev-vdW-DF2, so their agreement shows little, and RPBE has no dispersion, so it binds large fragments too weakly. A star marks what is adsorbed. Each fragment is alone in its cell on a clean face, where a film that grows is crowded and rough. Energies are electronic, with no zero-point energy unless they say so. The slab is Ir80, with its lowest 48 atoms held, in a cell of 1.19 nm² by 22.5 Å, with a dipole correction. Its k-mesh is 2×2 shifted for structures and 3×3 shifted for energies, which are extrapolated from a Gaussian smearing of 0.2 eV. Each energy had a search for lower electronic states. rev-vdW-DF2's also tested for a magnet, and the other methods have spin only where it found one. Wavenumbers are with the slab held still, so by the reduced mass the stretch of a bond to one of its atoms is too low, by up to about half where that atom is much the lighter. Reactants and products are each at their lowest found, and apart, from runs that aren't among those timed here. Atoms count as bonded within 1.22 times the sum of their covalent radii plus 0.1 Å, and hollows of different stacking aren't told apart.", "search": "The learned potential PET-MAD began 18 scans and 40 guesses with the bonds half made, and refined the lowest, which it also tried at 24 other places. Another learned potential climbed from 32 copies of the lowest tops. DFT tried 1 of the lowest paths, and a lower one may exist. Moves between sites and conformers are taken to be faster than the step. One calculator jumped between all these structures, which is the likely cause of any warning on its trajectory's energy.", "known_errors": ["Against 15 barriers of small molecules on Ru, Rh, Ir and NiAl, derived from measurements (three are those of functionals that match molecular beams, one of them RPBE), the mean absolute error was 0.41 eV (46% of the mean size) in rev-vdW-DF2, 0.50 (55%) in r²SCAN+rVV10, 0.35 (39%) in optB88-vdW and 0.16 (18%) in RPBE. On average rev-vdW-DF2 put the 7 from the gas 0.56 eV (77%) too low, the 5 splittings on the surface 0.29 eV (31%) too low and the 3 recombinations 0.28 eV (22%) too high. In rev-vdW-DF2, 29 differences between them of over 0.2 eV (0.87 on average) were 58% off, and 86% had the right sign. So rev-vdW-DF2 missed our pass mark (0.2 eV and 25%, with differences under 50% off and 85% right in sign). RPBE met it. Trends between faces are barely tested. No measured case had a halogen, a precursor or a large ligand, or was on Mo or a silicide.", "A random 162 steps were searched again on PET-MAD alone, about three times as hard and from another seed. In rev-vdW-DF2 its top was over 0.1 eV lower (about 14% of a typical barrier) in 24, and that much higher in 11. Only 10 of the lower ones were converged saddles that lead to the products, and those were at most 0.5 eV lower.", "As a test of the program alone, VASP made r²SCAN+rVV10 single points on the same structures for 1099 steps of smaller fragments without spin. Its barriers differed from our DFT code's by a mean 0.004 eV (0.6% of their mean size), and by at most 0.03."], "outcome": "The top is a saddle that was converged on DFT's forces, with a negative curvature along its mode. DFT relaxations from its two sides gave the structures before and after it. Those could stop at 0.05 eV/Å, so either may be a shelf and no true minimum.", "top_above_the_reactants_eV": {"rev-vdW-DF2": 1.15, "r²SCAN+rVV10": 1.22, "optB88-vdW": 1.16, "RPBE": 1.09, "range": "0.13 eV, 11% of their mean size (0.07 eV without RPBE)"}, "reaction_energy_eV": {"rev-vdW-DF2": 0.27, "r²SCAN+rVV10": 0.26, "optB88-vdW": 0.3, "RPBE": 0.26, "range": "0.04 eV, 15% of their mean size (0.04 eV without RPBE)", "signs": "agree"}, "rates": {"about": "By transition-state theory, at kT/h over the highest in free energy of the top and the two sides, with no tunnelling, diffusion or count of equivalent paths. Where two fragments meet, a constant is per site, and is to be multiplied by both coverages. The adsorbate's atoms vibrate harmonically on a rigid slab, with imaginary modes and those under 50 cm⁻¹ raised to that, which understates the entropy of what is loosely bound.", "°C": [200, 300, 400], "forward": {"rev-vdW-DF2_zero_point_change_to_the_top_eV": -0.2, "rev-vdW-DF2_prefactor_over_the_top_at_300_°C_per_s": "8.7e+12", "log10_rate_constant_per_s": {"rev-vdW-DF2": [2.8, 4.6, 5.9], "r²SCAN+rVV10": [2.0, 4.0, 5.4], "optB88-vdW": [2.7, 4.5, 5.8], "RPBE": [3.4, 5.1, 6.3], "range": [1.4, 1.1, 0.9], "range_without_RPBE": [0.8, 0.6, 0.5]}}, "backward": {"rev-vdW-DF2_zero_point_change_to_the_top_eV": -0.05, "rev-vdW-DF2_prefactor_over_the_top_at_300_°C_per_s": "5.2e+12", "log10_rate_constant_per_s": {"rev-vdW-DF2": [3.8, 5.4, 6.5], "r²SCAN+rVV10": [3.0, 4.7, 5.9], "optB88-vdW": [4.0, 5.6, 6.7], "RPBE": [4.3, 5.8, 6.8], "range": [1.3, 1.1, 0.9], "range_without_RPBE": [1.0, 0.9, 0.8]}}}, "in_rev-vdW-DF2": {"apart": {"NH*": "N to 4 Ir", "H*": "H to 2 Ir", "N*": "N to 4 Ir"}, "along_the_path": {"before": {"eV_against_the_top_on_the_structures_mesh": -0.87, "parting_N1–H2_Å": 1.03, "bonded": "N to 2 Ir"}, "top": {"eV_against_the_top_on_the_structures_mesh": 0.0, "parting_N1–H2_Å": 1.43, "bonded": "N to 2 Ir; H to 1 Ir"}, "after": {"eV_against_the_top_on_the_structures_mesh": -0.85, "parting_N1–H2_Å": 2.88, "bonded": "N to 2 Ir; H to 2 Ir"}}, "at_the_top": {"bonds_to_the_slab_Å": {"N1–Ir(s)": [1.91, 1.91], "H2–Ir(s)": [1.98]}, "bader_charge_e": -0.6, "bader_charges_e": {"N1": -0.69, "H2": 0.09}, "work_function_eV": {"clean": 5.81, "with_it": 5.83}, "d_band_centre_of_the_bonded_atoms_when_clean_eV": -2.02, "largest_move_of_a_slab_atom_Å": 0.14, "wavenumbers_cm-1": "1211i 288 445 519 578 984", "structure_Å": "N1 0.00 0.00 1.29; H2 -0.01 -1.43 1.21; Ir(s) 1.40 0.58 0.13; Ir(s) -1.40 0.58 0.13; Ir(s) -1.37 -2.21 0.02"}}, "run_times": ["a search for a fragment's poses with the learned potential PET-MAD (82 atoms): 121 s on 16 vCPUs (AMD EPYC).", "a search for a step's saddles with the learned potential PET-MAD (82 atoms): 1,177 s on 16 vCPUs (Intel Xeon).", "rev-vdW-DF2 search for a saddle and its ends in our DFT code, with the learned potential PET-MAD choosing the steps (82 atoms): 378 s on 16 vCPUs (AMD EPYC).", "rev-vdW-DF2 relaxation of a slab in our DFT code (80 atoms): 58 s on 16 vCPUs (Intel Xeon).", "rev-vdW-DF2 single point on a slab in our DFT code, with a search for lower electronic states, 3 runs (80 to 82 atoms): 42 to 414 s each on 16 vCPUs (AMD EPYC).", "r²SCAN+rVV10 single point on a slab in our DFT code, with a search for lower electronic states, 2 runs (80 to 82 atoms): 184 to 195 s each on 16 vCPUs (AMD EPYC).", "optB88-vdW single point on a slab in our DFT code, with a search for lower electronic states, 2 runs (80 to 82 atoms): 56 to 99 s each on 16 vCPUs (AMD EPYC, Intel Xeon).", "RPBE single point on a slab in our DFT code, with a search for lower electronic states, 2 runs (80 to 82 atoms): 62 to 84 s each on 16 vCPUs (AMD EPYC, Intel Xeon).", "searches for saddles and their ends with a learned potential, and not DFT (82 atoms): 12 s on one shared H100.", "rev-vdW-DF2 force constants of an adsorbate by finite differences in our DFT code (82 atoms): 441 s on 16 vCPUs (Intel Xeon)."]}